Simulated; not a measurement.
{"formula": "Sn5SbTe4", "space_group": "I4/m", "property": "orbital make-up of the electronic states", "method": {"name": "r²SCAN+rVV10, with Löwdin's projections of the states", "program": "our DFT code", "known_error": "In our tests on 61 crystals, our DFT code and VASP agreed within 0.05 eV on a centre and 1 point on a share nine times in ten, but another choice of orbitals often changes a share by 10 to 60% of itself, and typically moves a centre by 0.1 eV, or by 0.3 for an early metal's d and 0.7 for a metal's p."}, "notes": ["Our DFT code projects the states on free atoms' orbitals, made orthogonal by Löwdin's method, and our own script averages over energy, so counts and shares are approximate.", "A shell's centre is the mean energy of the middle 80% of its filled states, over all its element's atoms, and its marks are the means around their 10% and 90% points. Its count includes its share of the bonds, so a formally empty shell has one too.", "Energies are from the Fermi level, and states are counted down to −17 eV. A shell may have gaps between its marks, so its centre is a mean and needn't be a level. Weight in a distant band can pull a mark far out, and the centre too.", "Densities of states are of both spins, and are converged to about 5%, except beside narrow peaks and in dips. Those at the Fermi level are averaged over about 0.1 eV, so beside a steep edge they take in its tail.", "The rest of the states lies in shells that aren't named, such as most elements' outer s, or in no orbital, as between the atoms.", "These states are calculated without spin–orbit coupling, which would split Sb 5p, Sn 5p and Te 5p."], "structure": {"cell": {"a": 9.938, "c": 6.244}, "sites": [["Sn", "2a", 0, 0, 0], ["Sn", "8h", 0.2094, 0.4007, 0], ["Sb", "2b", 0, 0, 0.5], ["Te", "8h", 0.1003, 0.7, 0]], "relaxed_in": "r²SCAN+rVV10", "starting_structure": "a calculated one from the Alexandria database"}, "values": {"filled_shells": {"Sn 5s": {"electrons_per_atom": 1.8, "centre_eV": -6.35, "lower_mark_eV": -9.6, "upper_mark_eV": -1.1}, "Sn 5p": {"electrons_per_atom": 2.1, "centre_eV": null, "lower_mark_eV": null, "upper_mark_eV": -1.0}, "Sb 5s": {"electrons_per_atom": 1.6, "centre_eV": -9.18, "lower_mark_eV": -10.3, "upper_mark_eV": -4.8}, "Sb 5p": {"electrons_per_atom": 3.4, "centre_eV": -2.77, "lower_mark_eV": -7.2, "upper_mark_eV": -0.5}, "Te 5s": {"electrons_per_atom": 1.8, "centre_eV": -11.44, "lower_mark_eV": -12.3, "upper_mark_eV": -7.2}, "Te 5p": {"electrons_per_atom": 4.3, "centre_eV": -2.98, "lower_mark_eV": -6.5, "upper_mark_eV": -0.9}}, "states_at_the_fermi_level_per_eV_per_atom": 0.36, "mean_states_per_eV_per_atom_in_ranges_from_the_fermi_level": {"−1.5 to 0 eV": 0.47, "−0.3 to 0 eV": 0.4, "0 to 0.3 eV": 0.29, "0 to 1.5 eV": 0.33}, "shares_at_the_fermi_level_percent": {"Te 5p": 32, "Sn 5p": 23, "Sn 5s": 21, "Sb 5p": 19, "Te 5s": 2, "Sb 5s": 1, "the rest": 3}, "states_at_the_fermi_level_per_eV_per_atom_of_its_element": {"Sn 5s": 0.15, "Sn 5p": 0.16, "Sb 5s": 0.034, "Sb 5p": 0.67, "Te 5s": 0.017, "Te 5p": 0.29}}, "ground_state": {"method": "r²SCAN+rVV10", "program": "our DFT code", "energy_above_hull_meV_per_atom": 16, "magnetic_order": "none"}, "notes_on_the_results": {"notes": ["Part of Sn 5p lies far down, among the s bands, which pull its lower mark down to −10.5 eV, and can pull its centre too, which comes out at −3.70 eV, so neither is given as a value.", "Within 1.5 eV of the Fermi level the density of states, per eV and atom and averaged over about 0.1 eV, is highest (0.76) at +1.40 eV. Within 1.5 eV of the Fermi level it is lowest (0.003) at +0.65 eV."]}, "run_times": {"this_property": ["Our DFT code, r²SCAN+rVV10 single point with density of states (10 atoms, 7×7×7 k-mesh, 13×13×13 k-mesh for the density of states): 76 s on 16 vCPUs (Intel Xeon)."]}}